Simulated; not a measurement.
{"formula": "Li2USeS2", "space_group": "C2/m", "property": "electric field gradients and quadrupole couplings", "method": {"name": "r²SCAN", "program": "dft", "known_error": "In our tests on 74 crystals, none a known magnet or with a U, 83 quadrupole couplings lay typically 10% from the measured ones, but small ones can be far off, and in four salts with nearly degenerate d orbitals Fe's Mössbauer splittings were mostly 1.6 to 3 times too large."}, "notes": ["The gradients are for atoms at rest. Vzz is the tensor's principal value of largest size. A coupling is the size of eQVzz/h, for the isotope's tabulated quadrupole moment Q (Stone, IAEA, INDC(NDS)-0833, 2021). A site's number counts its element's sites in the structure's order.", "Spin–orbit coupling is left out, which can move the gradients at and beside U. In our tests it moved some heavy elements' by next to nothing, and Bi's in Bi₂Se₃ by over half.", "The gradients are those of the magnetic state, whose order, uneven filling of the orbitals or slight distortion can give a site a gradient or an asymmetry that the structure's symmetry forbids. Where it makes a site's atoms differ, the largest is given. An NQR line leaves out the hyperfine field of that order, which would split it.", "The remaining notes are on the crystal's structure and ground state.", "A partly filled 5f shell has several states in r²SCAN, and a calculation can end in one that is up to 0.1 eV per atom above the lowest, with another gap and another ranking of the magnetic orders.", "The ground state's moments on uranium are the spins alone, without the orbital moments that spin–orbit coupling brings. The real moments on uranium, and their order, may be quite different, or they may vanish.", "r²SCAN puts the filled 5f levels of uranium too high and the empty ones too low, which can close a gap, and then makes its magnetic order unreliable.", "r²SCAN can give a metal moments that are too large, or that the real one lacks, and can choose the wrong order."], "caution": "Some of these results are doubtful; see the notes after them.", "values": {"sites": {"Li1": {"Vzz_1e21_V_per_m2": -0.08, "asymmetry": 0.17, "Vzz_axis": "towards a neighbouring Se", "isotope": "7Li", "quadrupole_coupling_size_MHz": 0.076, "highest_NQR_line_MHz": 0.038}, "Li2": {"Vzz_1e21_V_per_m2": -0.02}, "Li3": {"Vzz_1e21_V_per_m2": 0.04}, "U": {"Vzz_1e21_V_per_m2": null}, "Se": {"Vzz_1e21_V_per_m2": 1.4, "asymmetry": 0.32}, "S": {"Vzz_1e21_V_per_m2": 1.1, "asymmetry": 0.5, "isotope": "33S", "quadrupole_coupling_size_MHz": 1.84, "highest_NQR_line_MHz": 0.959}}}, "structure": {"cell": {"a": 6.814, "b": 11.936, "c": 6.626, "beta": 109.81}, "sites": [["Li", "2a", 0, 0, 0], ["Li", "2d", 0, 0.5, 0.5], ["Li", "4g", 0, 0.3241, 0], ["U", "4h", 0, 0.1704, 0.5], ["Se", "4i", 0.2497, 0, 0.7607], ["S", "8j", 0.2459, 0.1726, 0.2568]], "relaxed_in": "r²SCAN", "starting_structure": "a calculated one, made by putting other elements into a structure from the Materials Project or the Crystallography Open Database and relaxing it with the learned potential PET-OMat"}, "ground_state": {"method": "r²SCAN", "program": "dft", "energy_above_hull_meV_per_atom": 0, "magnetic_order": "ferromagnetic", "kind_of_order_is_decided_in_this_method": false}, "notes_on_the_results": {"notes": ["In 10²¹ V/m², Vzz comes out as −7.92 (asymmetry 0.26) at U. That isn't given as a value, since the f shell may be partly filled, and this calculation can't be relied on for which of its orbitals are filled.", "At Se and S, a coarser mesh of k-points may change the gradient by up to a quarter, or by 0.04 × 10²¹ V/m² where it is small.", "At Li2 the asymmetry comes out as 0.79, with Vzz towards a neighbouring Se, and 7Li's coupling and highest NQR line as 0.024 and 0.013 MHz. Only Vzz is given as a value, and it shows only that the gradient is near zero, since in a metal so small a one may be mostly the k-mesh's noise.", "At Li3 the asymmetry comes out as 0.06, with Vzz towards a neighbouring S, and 7Li's coupling and highest NQR line as 0.037 and 0.018 MHz. Only Vzz is given as a value, and it shows only that the gradient is near zero, since in a metal so small a one may be mostly the k-mesh's noise.", "The remaining notes are on the crystal's structure and ground state.", "The magnetic order is undecided, since the lowest states are too close to rank with confidence.", "The ground state's bands, in r²SCAN, touch or overlap only slightly, and that functional can close a real gap.", "Spin–orbit coupling takes the ground state's density of states at the Fermi level from 0.11 to 0.15 per eV per atom."]}, "run_times": {"this_property": ["r²SCAN single point with electric field gradients, 2 runs (12 atoms, spin-polarised): 55 s (360 k-points) and 2.6 min (900 k-points) on 16 vCPUs (AMD EPYC)."]}}